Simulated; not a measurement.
{"series": "Capture at the levels of Mg_Si in β-Si₃N₄", "what_changes": "the charge", "about": "These values are gathered from the members' own records, and the series may have further members that aren't given here. A pair of members is compared in the methods that have both. The methods disagree on it if two put it in opposite orders, each by more than any stated margin, and it's otherwise too close to tell if one is within that margin. Signs are counted likewise. A percentage is null where the mean size is within the margin. Agreement between methods doesn't show that they're right.", "quantities": [{"quantity": "the level above the valence band, in eV", "methods_and_checks": ["DFT, in supercells of 120 to 224 sites, with the screened hybrid HSE06, r²SCAN with 1/ε∞ of exact exchange (DD-r²SCAN), the middle-range hybrid HISS and plain r²SCAN. Each has its own band edges and its own curves, along the line between the two charges' minima. A small v is a vacancy. HSE06's levels passed their lab check, missing 55 measured ones, mostly in Si, Ge and GaN, by 0.13 eV on average (10% of the gap), while HISS's and r²SCAN's failed it. HSE06's differences within a host missed by 0.14 eV, nearly their own mean size, its only three in oxides were about 0.4 eV too shallow, and no gate oxide or silicon nitride was checked."], "members": [{"member": "(0/-1)", "HSE06": 0.53, "DD-r²SCAN": 1.1, "HISS": 0.98, "r²SCAN": 0.27}, {"member": "(-1/-2)", "HSE06": 1.4, "HISS": 1.89, "r²SCAN": 0.9}]}, {"quantity": "the mean of the two charges' relaxation energies, in eV", "methods_and_checks": ["DFT, in supercells of 120 to 224 sites, with the screened hybrid HSE06, r²SCAN with 1/ε∞ of exact exchange (DD-r²SCAN), the middle-range hybrid HISS and plain r²SCAN. Each has its own band edges and its own curves, along the line between the two charges' minima. A small v is a vacancy. These missed their lab check: 20 in HSE06, mostly in GaN, were too large by 0.17 eV on average (53% of their mean), as an offset and not a factor, though changes within a host were good to 28%."], "members": [{"member": "(0/-1)", "note": "HSE06's, DD-r²SCAN's and HISS's rest on an extended curve.", "HSE06": 0.68, "DD-r²SCAN": 0.84, "HISS": 0.95, "r²SCAN": 0.26}, {"member": "(-1/-2)", "note": "r²SCAN's rests on an extended curve.", "HSE06": 0.84, "DD-r²SCAN": 0.95, "HISS": 1.01, "r²SCAN": 0.67}], "agreement": {"margin": 0.03, "all methods": {"on_each_member's_sign": {"disagree": 0}, "on_each_pair's_order": {"disagree": 0}}, "DD-r²SCAN against HSE06": {"on_each_member's_sign": {"disagree": 0}, "on_each_pair's_order": {"disagree": 0}, "mean_difference": 0.135, "mean_absolute_difference_as_percent_of_the_mean_size": 17.8, "mean_absolute_difference_in_changes_between_members_as_percent_of_their_mean_size": 31.2}, "HISS against HSE06": {"on_each_member's_sign": {"disagree": 0}, "on_each_pair's_order": {"disagree": 0}, "mean_absolute_difference_as_percent_of_the_mean_size": 28.9, "mean_absolute_difference_in_changes_between_members_as_percent_of_their_mean_size": 62.5}, "r²SCAN against HSE06": {"on_each_member's_sign": {"disagree": 0}, "on_each_pair's_order": {"disagree": 0}, "mean_difference": -0.295, "mean_absolute_difference_as_percent_of_the_mean_size": 38.8, "mean_absolute_difference_in_changes_between_members_as_percent_of_their_mean_size": 156.3}}}, {"quantity": "the classical barrier to capturing a hole, in eV, where the level is in the gap and the curves give one under 2.5", "methods_and_checks": ["DFT, in supercells of 120 to 224 sites, with the screened hybrid HSE06, r²SCAN with 1/ε∞ of exact exchange (DD-r²SCAN), the middle-range hybrid HISS and plain r²SCAN. Each has its own band edges and its own curves, along the line between the two charges' minima. A small v is a vacancy. These missed their lab check: half of 16 in HSE06 were 0.12 to 2.3 eV where the measured activation energy is under 0.09, so a high one doesn't show that the real capture is slow."], "members": [{"member": "(0/-1)", "note": "HSE06's, DD-r²SCAN's, HISS's and r²SCAN's rest on an extended curve.", "HSE06": 0.0, "DD-r²SCAN": 0.06, "HISS": 0.0, "r²SCAN": 0.0}, {"member": "(-1/-2)", "note": "HSE06's, DD-r²SCAN's, HISS's and r²SCAN's rest on an extended curve.", "r²SCAN": 0.05}]}]}